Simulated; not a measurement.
{"formula": "NaSc2I6", "space_group": "P-31c", "property": "Bader charges", "method": {"name": "r²SCAN+rVV10, with Bader's analysis of the density", "program": "our DFT code", "known_error": "In our tests on over 100 crystals, our DFT code's and VASP's mean charges of an element differed by 0.01 e in the median, and by about 0.3 e at most, in perchlorates, where our DFT code's match a calculation with all the electrons."}, "notes": ["A Bader charge is not an oxidation state: in a salt it's usually smaller, and in an alloy it also counts how the atoms share the space.", "Our own script averages the atoms' charges, and gives any maximum of the density on a bond between two like atoms of a non-metal or metalloid to those atoms.", "The values leave out spin–orbit coupling.", "The remaining notes are on the crystal's structure and ground state.", "Without a U, the gap in r²SCAN+rVV10 of a compound with moments on an open d shell can be several times too narrow.", "r²SCAN+rVV10 can choose the wrong magnetic order, or give one to a crystal that really has none."], "caution": "The crystal's structure or ground state is in some doubt; see the notes after the results.", "structure": {"cell": {"a": 7.469, "c": 13.655}, "sites": [["Na", "2c", "1/3", "2/3", 0.25], ["Sc", "2a", 0, 0, 0.25], ["Sc", "2b", 0, 0, 0], ["I", "12i", 0.0154, 0.3248, 0.624]], "relaxed_in": "r²SCAN+rVV10", "starting_structure": "a calculated one from the Alexandria database"}, "values": {"mean_charges_e": {"Na": 0.86, "Sc": 1.64, "I": -0.69}, "mean_basin_volumes_Å3": {"Na": 9.9, "Sc": 12.0, "I": 49.0}}, "ground_state": {"method": "r²SCAN+rVV10", "program": "our DFT code", "energy_above_hull_meV_per_atom": 0, "magnetic_order": "antiferromagnetic"}, "notes_on_the_results": {"notes": ["The remaining notes are on the crystal's structure and ground state.", "In its magnetic order, a distortion shifts atoms by up to 0.07 Å, which is averaged out in the structure that is given."]}, "run_times": {"this_property": ["Our DFT code, r²SCAN+rVV10 single point with Bader charges (18 atoms, 75 k-points, spin-polarised): 1.8 min on 16 vCPUs (Intel Xeon)."]}}